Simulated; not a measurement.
{"formula": "Ti3Rh2Pt", "space_group": "P4/mmm", "property": "orbital make-up of the electronic states", "method": {"name": "r²SCAN, with Löwdin's projections of the states", "program": "our DFT code", "known_error": "In our tests on 61 crystals, our DFT code and VASP agreed within 0.05 eV on a centre and 1 point on a share nine times in ten, but another choice of orbitals often changes a share by 10 to 60% of itself, and typically moves a centre by 0.1 eV, or by 0.3 for an early metal's d and 0.7 for a metal's p."}, "notes": ["Our DFT code projects the states on free atoms' orbitals, made orthogonal by Löwdin's method, and our own script averages over energy, so counts and shares are approximate.", "A shell's centre is the mean energy of the middle 80% of its filled states, over all its element's atoms, and its marks are the means around their 10% and 90% points. Its count includes its share of the bonds, so a formally empty shell has one too.", "Energies are from the Fermi level, and states are counted down to −12 eV, or −17 for Ti 3d. A shell may have gaps between its marks, so its centre is a mean and needn't be a level. Weight in a distant band can pull a mark far out, and the centre too.", "Densities of states are of both spins, and are converged to about 5%, except beside narrow peaks and in dips. Those at the Fermi level are averaged over about 0.1 eV, so beside a steep edge they take in its tail.", "The rest of the states lies in shells that aren't named, such as most elements' outer s, or in no orbital, as between the atoms. Most metals' empty p shells aren't projected on, so their neighbours' counts and shares take in part of that weight.", "These states are calculated without spin–orbit coupling, which would split Pt 5d.", "The remaining notes are on the crystal's structure and ground state.", "r²SCAN can give a metal moments that are too large, or that the real one lacks, and can choose the wrong order."], "caution": "The crystal's structure or ground state is in some doubt; see the notes after the results.", "structure": {"cell": {"a": 2.902, "c": 10.692}, "sites": [["Ti", "1a", 0, 0, 0], ["Ti", "2g", 0, 0, 0.3232], ["Rh", "2h", 0.5, 0.5, 0.1535], ["Pt", "1d", 0.5, 0.5, 0.5]], "relaxed_in": "r²SCAN", "starting_structure": "a calculated one from the Alexandria database"}, "values": {"filled_shells": {"Ti 3d": {"electrons_per_atom": 2.8, "centre_eV": -2.41, "lower_mark_eV": -5.0, "upper_mark_eV": -0.3}, "Rh 4d": {"electrons_per_atom": 8.3, "centre_eV": -3.42, "lower_mark_eV": -4.9, "upper_mark_eV": -1.8}, "Pt 5d": {"electrons_per_atom": 8.9, "centre_eV": -4.2, "lower_mark_eV": -5.7, "upper_mark_eV": -2.4}}, "states_at_the_fermi_level_per_eV_per_atom": 0.89, "mean_states_per_eV_per_atom_in_ranges_from_the_fermi_level": {"−1.5 to 0 eV": 0.62, "−0.3 to 0 eV": 0.71, "0 to 0.3 eV": 0.98, "0 to 1.5 eV": 1.26}, "shares_at_the_fermi_level_percent": {"Ti 3d": 65, "Rh 4d": 19, "Pt 5d": 5, "the rest": 11}, "states_at_the_fermi_level_per_eV_per_atom_of_its_element": {"Ti 3d": 1.16, "Rh 4d": 0.5, "Pt 5d": 0.27}}, "ground_state": {"method": "r²SCAN", "program": "our DFT code", "energy_above_hull_meV_per_atom": 35, "magnetic_order": "antiferromagnetic", "kind_of_order_is_decided_in_this_method": false}, "notes_on_the_results": {"notes": ["Within 1.5 eV of the Fermi level the density of states, per eV and atom and averaged over about 0.1 eV, is highest (1.58) at +1.15 eV. Within 1.5 eV of the Fermi level it is lowest (0.50) at −0.95 eV.", "The remaining notes are on the crystal's structure and ground state.", "The magnetic order is undecided, since the lowest states are too close to rank with confidence."]}, "run_times": {"this_property": ["Our DFT code, r²SCAN single point with density of states (12 atoms, 432 k-points, 1,587-point k-mesh for the density of states, spin-polarised): 32 s on 16 vCPUs (AMD EPYC)."]}}